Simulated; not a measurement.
{"formula": "Mn4Zn2CN", "space_group": "P-3m1", "property": "magnetic moments under pressure", "method": {"name": "r²SCAN, from cells of slightly less and more volume with the shape and atoms relaxed, at 0 K", "program": "dft", "known_error": "In our tests of r²SCAN on three strongly magnetic metals, the net moment's fall with pressure was within 12% of the measured one in two of them, but three times too small in YFe₂, and in 29 crystals whose d ln m/d ln V was 1 or more, another meta-GGA found no magnetic order in half, and typically differed by a factor of two in the rest."}, "notes": ["r²SCAN can give V, Cr or Mn moments that are too large, or that the real metal lacks, and may then make it far too soft. In one test, on ten metals in which a third or more of the atoms were of those elements and had at least 1 μB, three bulk moduli were 24 to 43% below the measured ones, and the rest within 18%.", "The remaining notes are on the crystal's structure and ground state.", "r²SCAN can give a metal moments that are too large, or that the real one lacks, and can choose the wrong order.", "r²SCAN's large moments on Mn made several metals' volumes over 5% too large in our tests."], "caution": "The crystal's structure or ground state is in some doubt; see the notes after the results.", "values": {"log_moment_slope_with_log_volume": 0.96, "hydrostatic_bulk_modulus_GPa": 115}, "structure": {"cell": {"a": 2.868, "c": 13.002}, "sites": [["Mn", "2d", "1/3", "2/3", 0.0859], ["Mn", "2d", "1/3", "2/3", 0.4113], ["Zn", "2d", "1/3", "2/3", 0.7531], ["C", "1a", 0, 0, 0], ["N", "1b", 0, 0, 0.5]], "relaxed_in": "r²SCAN", "starting_structure": "a calculated one from the Open Quantum Materials Database"}, "ground_state": {"method": "r²SCAN", "program": "dft", "energy_above_hull_meV_per_atom": 44, "magnetic_order": "antiferromagnetic"}, "notes_on_the_results": {"notes": ["With 2% less and more volume (steps of 0.02 in ln V), and the shape and atoms relaxed, in the same magnetic order, the pressure changes by +2.41 and −2.17 GPa, which is a bulk modulus of 115 GPa. Each 1% of volume changes a by 0.33% and c by 0.34%.", "The integral of the spin density's size, which is 1.69 μB per atom, changes by −1.95% when squeezed and by +1.91% when stretched, so d ln m/d ln V is 0.96.", "The remaining notes are on the crystal's structure and ground state.", "In its magnetic order, a distortion strains the crystal by up to 3.0% and shifts atoms by up to 0.06 Å, which is averaged out in the structure that is given."]}, "run_times": {"this_property": ["r²SCAN relaxation in a fixed cell, 7 runs (16 atoms, 440 k-points, spin-polarised): from 30 s (1 step) to 55 s (4 steps) on 16 vCPUs (AMD EPYC), summing to 5.7 min."]}}